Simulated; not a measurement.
{"formula": "MgAl2SiN4", "space_group": "I-42m", "property": "point defect", "of": {"defect": "C on N's site"}, "method": {"name": "DD-RSH-CAM supercell at one k-point, with the atoms held where r²SCAN left them after a search in PBEsol, and corrected for its size", "program": "VASP 6.6.1, with our DFT code for the band gap and the permittivities, and pydefect 0.10.1 for the correction", "known_error": "Four deep acceptors' levels were 0.4 to 1.2 eV deeper than measured."}, "notes": ["Charges from +3 to −1 were calculated, in a supercell of 80 atoms whose images lie 9.5 Å apart. There, at one mean-value k-point, away from Γ, VASP relaxed 16 defect structures with PBEsol, and then, with r²SCAN, the best at each charge that the defect held. A relaxation stops, often at its first step in the second functional, once it is predicted to gain under 4 meV more in the first or 8 meV in the second, and that gain is counted. One that runs out of steps may have up to 50 meV left. The size correction (after Kumagai and Oba) uses a static permittivity of 7.8 to 8.6 by axis.", "Each charge's spin was chosen at a k-point that splits degenerate levels, and in PBEsol unless another came close there, so a higher one may be the true one. Only the nearest neighbours are listed, so longer bonds may be left out.", "The remaining notes are on the crystal's structure and ground state.", "The gap in r²SCAN is typically 20 to 30% too narrow, by our tests."], "caution": "Some of these results are doubtful; see the notes after them.", "structure": {"cell": {"a": 4.466, "c": 8.417}, "sites": [["Mg", "2a", 0, 0, 0], ["Al", "4d", 0, 0.5, 0.25], ["Si", "2b", 0, 0, 0.5], ["N", "8i", 0.2211, 0.2211, 0.3737]], "relaxed_in": "r²SCAN", "starting_structure": "a calculated one from the Alexandria database"}, "values": {"host_band_gap_eV": 5.5, "stable_charges": [3, 2, 1, 0, -1], "transition_levels": [{"charges": "+3/+2", "above_valence_band_eV": 0.19, "below_conduction_band_eV": 5.31}, {"charges": "+2/+1", "above_valence_band_eV": 1.01, "below_conduction_band_eV": 4.49}, {"charges": "+1/0", "above_valence_band_eV": 1.43, "below_conduction_band_eV": 4.07}, {"charges": "0/-1", "above_valence_band_eV": 3.05, "below_conduction_band_eV": 2.45}]}, "ground_state": {"method": "r²SCAN", "program": "our DFT code", "energy_above_hull_meV_per_atom": 43, "magnetic_order": "none"}, "notes_on_the_results": {"notes": ["VASP then ran DD-RSH-CAM on five of the defect's structures and on the perfect cell, with the atoms held. Those are the states that were stable in r²SCAN or might become so, and the hybrid hasn't tested any other charge. The valence-band top is the perfect cell's highest level, moved by r²SCAN's step from its k-point to the true top, and the gap of 5.5 eV is DD-RSH-CAM's by our DFT code. DD-RSH-CAM's share of exact exchange falls from 100% at short range to 24% at long range, which is the inverse of the crystal's electronic permittivity, and is half way between at 0.3 Å.", "As the Fermi level rises through the gap, the defect's charge goes from +3 to +2, then +1, then 0, then −1. (+3/+2) lies 0.19 eV above the valence-band top and 5.31 eV below the conduction-band bottom. (+2/+1) lies 1.01 eV above the valence-band top and 4.49 eV below the conduction-band bottom. (+1/0) lies 1.43 eV above the valence-band top and 4.07 eV below the conduction-band bottom. (0/−1) lies 3.05 eV above the valence-band top and 2.45 eV below the conduction-band bottom.", "Counting from the valence-band top, the study from r²SCAN's energies, in HSE06's gap of 4.5 eV, has (+2/+1) at 0.36 eV; (+1/0) at 0.85 eV; (0/−1) at 2.52 eV. That puts (+2/+1) 4.12 eV, (+1/0) 3.63 eV and (0/−1) 1.96 eV below HSE06's conduction-band bottom.", "At a charge of −1, it has 1 Si at 1.77 Å, 2 Al at 1.90 Å and 1 Mg at 2.06 Å, where N had 1 Si at 1.75 Å, 2 Al at 1.90 Å and 1 Mg at 2.06 Å. At a charge of 0, with one unpaired electron and 61% of the atoms' spin on one C, it has 1 Si at 1.81 Å, 2 Al at 1.96 Å and 1 Mg at 2.17 Å, where N had 1 Si at 1.75 Å, 2 Al at 1.90 Å and 1 Mg at 2.06 Å. At a charge of +1, it has 1 Si at 1.79 Å, 2 Al at 2.00 Å, 1 N at 2.03 Å and 1 Mg at 2.48 Å, where N had 1 Si at 1.75 Å, 2 Al at 1.90 Å and 1 Mg at 2.06 Å, and lies 0.4 Å off the site. At a charge of +2, with one unpaired electron and 53% of the atoms' spin on one C, it has 1 N at 1.57 Å and 1 Si at 1.80 Å, where N had 1 Si at 1.75 Å, 2 Al at 1.90 Å and 1 Mg at 2.06 Å (of which 1 Mg is now 2.75 Å away and 2 Al are now 2.12 Å away), and lies 0.7 Å off the site. At a charge of +3, with two unpaired electrons and 50% of the atoms' spin on one C, it has 1 N at 1.44 Å and 1 Si at 1.89 Å, where N had 1 Si at 1.75 Å, 2 Al at 1.90 Å and 1 Mg at 2.06 Å (of which 1 Mg is now 3.02 Å away and 2 Al are now 2.18 Å away), and lies 0.9 Å off the site.", "At a charge of +3, DD-RSH-CAM leaves a force of 1.1 eV/Å, net of any in the perfect cell, on an atom, so that state might gain up to some tenths of an eV by relaxing.", "That near the valence-band top, and at so high a charge, (+3/+2) may not lie in the gap at all, given the error of the correction for the cell's size.", "In the study in r²SCAN, the last hole at a charge of +3 and +2 is bound hardly more deeply, if at all, than one that traps itself in the perfect crystal, which gains 0.37 eV with its self-interaction avoided. So it may belong or pass to the host, and those charges may not be stable."]}, "run_times": {"this_property": ["Our DFT code, r²SCAN DFPT permittivity and Born charges with their ground state (8 atoms, 5×5×5 k-mesh, further k-points of its own for the field's response): 9 s on 4 vCPUs (AMD EPYC).", "Our DFT code, RPA@r²SCAN dielectric matrix at one q-point with its ground state (8 atoms, 9 k-points, 753 empty bands, 150 eV screening cutoff): 12 s on 4 vCPUs (Intel Xeon).", "Our DFT code, DD-RSH-CAM single point (8 atoms, 75 k-points): 9 s on 16 vCPUs (Intel Xeon).", "Our DFT code, DD-RSH-CAM's screened stand-in single point with band energies (8 atoms, 75 k-points, bands at 4 k-points): 24 s on 16 vCPUs (AMD EPYC).", "Our DFT code, r²SCAN single point (8 atoms, 5×5×5 k-mesh): 6 s on 4 vCPUs (AMD EPYC).", "Our DFT code, HSE06 single point with band energies (8 atoms, 75 k-points, bands at 4 k-points): 20 s on 16 vCPUs (AMD EPYC).", "Our DFT code, r²SCAN single point with band energies (8 atoms, 245 k-points, bands at 4 k-points): 7 s on 4 vCPUs (AMD EPYC).", "Our DFT code, r²SCAN DFPT Γ-point phonons, permittivity and Born charges with their ground state (8 atoms, 5×5×5 k-mesh, further k-points of its own for the field's response): 16 s on 4 vCPUs (Intel Xeon 6975P-C).", "pydefect, finite-size charge corrections, 22 runs: 2 to 3 s each on 4 vCPUs (AMD EPYC), summing to 51 s.", "Its runs, timed or not, include those on the perfect crystal, and the semilocal search for the defect's structures."]}}